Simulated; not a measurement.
{"formula": "Co2CrO5", "space_group": "C2/c", "property": "magnetic ground state among collinear orders", "method": {"name": "r²SCAN+U (U = 2.3 eV on Co and 1 eV on Cr)", "program": "dft", "known_error": "On oxides and halides with a U in our tests, it told rightly whether a magnet has a net moment or is an antiferromagnet in 158 of 184, missed measured ordered moments by 0.3 μB on average, and gave an order to 10 of 11 that really have none. Its competing phases and elements may have used any of our builds. Put on one zero, their energies agreed within 0.13 meV per atom in nine of ten, but about one magnetic run in fifty ended in another state."}, "notes": ["The moments are spins alone, and a site's is that within a sphere whose radius is about 0.4 of its atom's shortest bond.", "A label such as O3 counts that element's sites, in the structure's order."], "caution": "Some of these results are doubtful; see the notes after them.", "structure": {"cell": {"a": 9.284, "b": 4.89, "c": 6.881, "beta": 111.79}, "sites": [["Co", "8f", 0.12, 0.4926, 0.2079], ["Cr", "4a", 0, 0, 0], ["O", "4e", 0, 0.7996, 0.25], ["O", "8f", 0.0852, 0.3453, 0.4439], ["O", "8f", 0.1882, 0.1522, 0.153]], "relaxed_in": "r²SCAN+U (U = 2.3 eV on Co and 1 eV on Cr)", "starting_structure": "a calculated one from the Open Quantum Materials Database"}, "values": {"magnetic_order": "antiferromagnetic", "kind_of_order_is_decided_in_this_method": true, "net_moment_μB_per_formula_unit": 0.0, "site_moments_μB": {"Cr": [1.87, -1.87], "O3": [0.15, -0.15]}, "list_of_orders": [{"order": "the ground state's order (spins opposed in none of the Cr–Cr pairs at 3.44 Å, all at 4.89 Å and half at 5.24 Å)", "energy_meV_per_magnetic_atom": -0.9}, {"order": "spins opposed in none of the Cr–Cr pairs at 3.44 Å, none at 4.89 Å and all at 5.24 Å", "energy_meV_per_magnetic_atom": -0.6}, {"order": "parallel spins", "energy_meV_per_magnetic_atom": 0}, {"order": "spins opposed in half of the Cr–Cr pairs at 3.44 Å, none at 4.89 Å and 1/4 at 5.24 Å", "energy_meV_per_magnetic_atom": 1.2}, {"order": "spins opposed in all of the Cr–Cr pairs at 3.44 Å, none at 4.89 Å and half at 5.24 Å", "energy_meV_per_magnetic_atom": 3.8}]}, "ground_state": {"method": "r²SCAN+U", "program": "dft", "energy_above_hull_meV_per_atom": 96}, "notes_on_the_results": {"notes": ["By their coarse meshes of k-points, the list's energies can be several meV off.", "Spins are parallel out to 3.44 Å, and opposed in all of the Cr–Cr pairs at 4.89 Å and in half at 5.25 Å. The spins form alternating (110) layers, 4.3 Å apart.", "This is the lowest state found from 16 collinear starts. The list's distances and energies, per Cr, are from rougher runs with fewer k-points, on the structure relaxed from parallel spins. With the two compared states relaxed and with the full k-points, this state lies 1.1 meV per Cr below parallel spins. The list leaves out further states, from +3.1 up.", "The electrons with a U may settle in several states, and this is the lowest that a search found in this cell. A run that starts from free atoms' orbitals, with high parallel spins, ends instead in a metal. That lies 137 meV per atom above the lowest state that a search of the orbitals finds, with both on a starting guess that a learned potential had relaxed and DFT hadn't.", "In our tests on oxides of tetravalent or pentavalent Cr, so narrow a gap in r²SCAN with a U was typically a quarter of HSE06's. So it may be several times too narrow, though the only one that we could set against measurement was too wide."]}}